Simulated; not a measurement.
{"formula": "Pt5Zn3", "space_group": "Cmmm", "property": "relaxed structure and formation energy", "method": {"name": "r²SCAN", "program": "our DFT code", "known_error": "On alloys and other crystals with few anions or none in our tests, it missed measured formation enthalpies by 0.05 eV per atom and volumes by 1.5% on average. Its competing phases and elements may have used any of our builds. Put on one zero, their energies agreed within 0.13 meV per atom in nine of ten, but about one magnetic run in fifty ended in another state."}, "notes": ["A learned potential took the relaxation's first steps, and DFT finished it. No distortion of lower symmetry was looked for, except any that an order of spins or orbitals brings, so the crystal may be unstable against one.", "The values with spin–orbit coupling rest on a further run, with no atom moved. All the others leave it out. In our tests on six compounds, our DFT code and VASP differed by 0.01 eV per atom on average in the coupling's effect on the formation energy.", "The hull is built from a list of measured and predicted phases of these elements, in the same method. Most of those were relaxed by a learned potential and then loosely by DFT, which in a few left the potential's cell as it was.", "In our tests the cohesive energies of 22 transition metals missed by 0.4 eV per atom on average, and a compound carries its elements' errors in proportion.", "The states at the Fermi level are averaged over about 0.1 eV.", "A label such as Pt1 counts that element's sites, in the structure's order.", "The formation energy is relative to fcc Pt and hcp Zn.", "Our list of phases has no other structure of this formula, so none was compared."], "structure": {"cell": {"a": 7.381, "b": 7.939, "c": 3.963}, "sites": [["Pt", "2a", 0, 0, 0], ["Pt", "4e", 0.25, 0.25, 0], ["Pt", "4h", 0.2729, 0, 0.5], ["Zn", "2b", 0.5, 0, 0], ["Zn", "4j", 0, 0.2322, 0.5]], "relaxed_in": "r²SCAN", "before_relaxation": {"source": "a calculated one, made by putting other elements into a structure from the Materials Project or the Crystallography Open Database and relaxing it with the learned potential PET-OMat", "space_group": "Cmmm", "cell": {"a": 7.445, "b": 8.021, "c": 4}, "sites": [["Pt", "2a", 0, 0, 0], ["Pt", "4e", 0.25, 0.25, 0], ["Pt", "4h", 0.2711, 0, 0.5], ["Zn", "2b", 0.5, 0, 0], ["Zn", "4j", 0, 0.2331, 0.5]]}}, "values": {"formation_energy_eV_per_atom": -0.498, "energy_above_hull_meV_per_atom": 1, "cohesive_energy_eV_per_atom": 4.6, "band_gap_eV": 0.0, "states_at_fermi_level_per_eV_per_atom": 0.52, "unenhanced_sommerfeld_coefficient_mJ_per_K2_per_mol_of_atoms": 1.22, "density_g_per_cm3": 16.76, "volume_Å3_per_atom": 14.51, "magnetic_order": "none", "formation_energy_with_spin_orbit_eV_per_atom": -0.467, "band_gap_with_spin_orbit_eV": 0.0, "states_at_fermi_level_with_spin_orbit_per_eV_per_atom": 0.53, "dimensions_of_bonding": 3, "is_polar": false, "nearest_neighbours_Å": {"Pt–Zn": 2.6, "Pt–Pt": 2.71}, "neighbours": {"Pt1": "4 Zn at 2.71 Å and 8 Pt (4 at 2.71 and 4 at 2.83 Å) [cuboctahedron]", "Pt2": "6 Pt (2 at 2.71 and 4 at 2.81 Å) and 6 Zn at 2.71 Å [cuboctahedron]", "Pt3": "6 Zn (2 at 2.60, 2 at 2.71 and 2 at 2.73 Å) and 6 Pt (4 at 2.81 and 2 at 2.83 Å) [cuboctahedron]", "Zn1": "8 Pt (4 at 2.60 and 4 at 2.71 Å) and 4 Zn at 2.91 Å [cuboctahedron]", "Zn2": "10 Pt (8 at 2.71 and 2 at 2.73 Å) and 2 Zn at 2.91 Å [cuboctahedron]"}, "lowest_mixture_of_other_formulas": [{"formula": "Pt3Zn", "space_group": "Pm-3m", "share_of_atoms": 0.5, "formation_energy_eV_per_atom": -0.364, "structure_is_from": "the Materials Project"}, {"formula": "PtZn", "space_group": "P4/mmm", "share_of_atoms": 0.5, "formation_energy_eV_per_atom": -0.632, "structure_is_from": "the Materials Project"}], "energy_above_that_mixture_meV_per_atom": 1}, "notes_on_the_results": {"notes": ["The relaxed crystal is itself among the listed phases, one from Alexandria.", "No lower state came from starting with parallel spins."]}, "run_times": {"relaxation_and_ground_state": ["Our DFT code, r²SCAN single point, 5 runs (8 atoms): from 11 s (90 k-points, spin-polarised) to 21 s (300 k-points, spin-polarised, light settings) on 4 vCPUs (Intel Xeon 6975P-C), summing to 72 s.", "Our DFT code, r²SCAN relaxation (8 atoms, 300 k-points, 6 steps): 10 s on 4 vCPUs (Intel Xeon 6975P-C).", "Our DFT code, r²SCAN relaxation (8 atoms, 800 k-points, 4 steps): 12 s on 16 vCPUs (Intel Xeon).", "Our DFT code, r²SCAN single point with band energies (8 atoms, 360 k-points, bands at 283 k-points): 13 s on 4 vCPUs (AMD EPYC 9R45).", "Our DFT code, r²SCAN single point with density of states (8 atoms, 192 k-points, 1,536-point k-mesh for the density of states): 70 s on 4 vCPUs (AMD EPYC 7R43).", "Our DFT code, r²SCAN+SOC single point with density of states (8 atoms, 192 k-points, 1,536-point k-mesh for the density of states): 27 s on 16 vCPUs (AMD EPYC).", "Together these used 21 vCPU-minutes."]}}